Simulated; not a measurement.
{"formula": "Ir2NbSi", "space_group": "Cmcm", "property": "relaxed structure and formation energy", "method": {"name": "r²SCAN", "program": "our DFT code", "known_error": "On alloys and other crystals with few anions or none in our tests, it missed measured formation enthalpies by 0.05 eV per atom and volumes by 1.5% on average. Its competing phases and elements may have used any of our builds. Put on one zero, their energies agreed within 0.13 meV per atom in nine of ten, but about one magnetic run in fifty ended in another state."}, "notes": ["A learned potential took the relaxation's first steps, and DFT finished it. No distortion of lower symmetry was looked for, except any that an order of spins or orbitals brings, so the crystal may be unstable against one.", "The values with spin–orbit coupling rest on a further run, with no atom moved. All the others leave it out. In our tests on six compounds, our DFT code and VASP differed by 0.01 eV per atom on average in the coupling's effect on the formation energy.", "The hull is built from a list of measured and predicted phases of these elements, in the same method. Most of those were relaxed by a learned potential and then loosely by DFT, which in a few left the potential's cell as it was.", "In our tests the cohesive energies of 22 transition metals missed by 0.4 eV per atom on average, and a compound carries its elements' errors in proportion.", "The states at the Fermi level are averaged over about 0.1 eV.", "The formation energy is relative to fcc Ir, bcc Nb and diamond Si.", "Our list of phases has no other structure of this formula, so none was compared."], "values": {"formation_energy_eV_per_atom": -0.751, "energy_above_hull_meV_per_atom": 67, "cohesive_energy_eV_per_atom": 7.09, "band_gap_eV": 0.0, "states_at_fermi_level_per_eV_per_atom": 0.4, "unenhanced_sommerfeld_coefficient_mJ_per_K2_per_mol_of_atoms": 0.95, "density_g_per_cm3": 14.21, "volume_Å3_per_atom": 14.76, "magnetic_order": "none", "formation_energy_with_spin_orbit_eV_per_atom": -0.736, "band_gap_with_spin_orbit_eV": 0.0, "states_at_fermi_level_with_spin_orbit_per_eV_per_atom": 0.45, "dimensions_of_bonding": 3, "is_polar": false, "nearest_neighbours_Å": {"Ir–Si": 2.38, "Nb–Si": 2.63}, "neighbours": {"Ir": "3 Si (1 at 2.38 and 2 at 2.46 Å), 4 Ir (1 at 2.65, 1 at 2.80 and 2 at 2.87 Å) and 5 Nb (2 at 2.83, 2 at 2.96 and 1 at 3.17 Å) [distorted cuboctahedron]", "Nb": "3 Si (1 at 2.63 and 2 at 2.76 Å), 10 Ir (4 at 2.83, 4 at 2.96 and 2 at 3.17 Å) and 2 Nb at 3.56 Å", "Si": "6 Ir (2 at 2.38 and 4 at 2.46 Å) and 3 Nb (1 at 2.63 and 2 at 2.76 Å)"}, "shortest_distances_of_other_pairs_Å": {"Si–Si": 3.72}, "lowest_mixture_of_other_formulas": [{"formula": "NbIrSi", "space_group": "Pnma", "share_of_atoms": 0.536, "formation_energy_eV_per_atom": -0.933, "structure_is_from": "the Materials Project"}, {"formula": "NbIr3", "space_group": "P6_3/mmc", "share_of_atoms": 0.286, "formation_energy_eV_per_atom": -0.687, "structure_is_by_analogy": true}, {"formula": "Ir3Si2", "space_group": "P-3m1", "share_of_atoms": 0.179, "formation_energy_eV_per_atom": -0.68, "structure_is_by_analogy": true}], "energy_above_that_mixture_meV_per_atom": 67}, "structure": {"cell": {"a": 3.72, "b": 9.355, "c": 6.788}, "sites": [["Ir", "8f", 0, 0.1378, 0.0438], ["Nb", "4c", 0, 0.4418, 0.25], ["Si", "4c", 0, 0.7232, 0.25]], "relaxed_in": "r²SCAN", "before_relaxation": {"source": "a calculated one from the Alexandria database", "space_group": "Cmcm", "cell": {"a": 3.745, "b": 9.411, "c": 6.835}, "sites": [["Ir", "8f", 0, 0.1376, 0.0439], ["Nb", "4c", 0, 0.4424, 0.25], ["Si", "4c", 0, 0.7234, 0.25]]}}, "notes_on_the_results": {"notes": ["The NbIr₃ in the mixture lies 9 meV per atom below a measured form, which is in space group Pm-3m (COD 1538111).", "No lower state came from starting with parallel spins."]}, "run_times": {"relaxation_and_ground_state": ["The learned potential PET-MAD, first guess at the structure, which DFT may not use (8 atoms): 15 s on 4 vCPUs (Intel Xeon).", "Our DFT code, r²SCAN single point, 5 runs (8 atoms): from 6 s (80 k-points, spin-polarised) to 13 s (800 k-points) on 4 vCPUs (AMD EPYC), summing to 46 s.", "Our DFT code, r²SCAN relaxation (8 atoms, 320 k-points, 5 steps): 7 s on 16 vCPUs (AMD EPYC).", "Our DFT code, r²SCAN single point with band energies (8 atoms, 432 k-points, bands at 327 k-points): 22 s on 16 vCPUs (Intel Xeon).", "Our DFT code, r²SCAN single point with density of states (8 atoms, 162 k-points, 1,296-point k-mesh for the density of states): 17 s on 4 vCPUs (AMD EPYC).", "Our DFT code, r²SCAN+SOC single point with density of states (8 atoms, 162 k-points, 1,296-point k-mesh for the density of states): 43 s on 16 vCPUs (Intel Xeon).", "Together these used 24 vCPU-minutes."]}}